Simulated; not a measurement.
{"formula": "Sr2ScGaS5", "space_group": "Cmc2_1", "property": "point defect", "of": {"defect": "Ga on Sc's site"}, "method": {"name": "DD-RSH-CAM supercell at one k-point, with the atoms held where r²SCAN left them after a search in PBEsol, and corrected for its size", "program": "VASP 6.6.1, with our DFT code for the band gap and the permittivities, and pydefect 0.10.1 for the correction"}, "notes": ["Charges from +2 to −2 were calculated, in a supercell of 54 atoms whose images lie 10.5 Å apart. There, at one mean-value k-point, away from Γ, VASP relaxed 20 defect structures with PBEsol, and then, with r²SCAN, the best at each charge that the defect held. A relaxation stops, often at its first step in the second functional, once it is predicted to gain under 4 meV more in the first or 8 meV in the second, and that gain is counted. One that runs out of steps may have up to 50 meV left. The size correction (after Kumagai and Oba) uses a static permittivity of 12.9 to 14.4 by axis.", "An electron that might trap itself beside it wasn't sought. This Ga has no valence electron left to give once the defect's charge is 0, so at +2 the further holes are on the host's atoms. Only the nearest neighbours are listed, so longer bonds may be left out.", "The remaining notes are on the crystal's structure and ground state.", "The gap in r²SCAN is typically 20 to 30% too narrow, by our tests."], "structure": {"cell": {"a": 3.861, "b": 17.436, "c": 12.265}, "sites": [["Sr", "4a", 0, 0.1177, 0], ["Sr", "4a", 0, 0.1299, 0.3634], ["Sc", "4a", 0, 0.2101, 0.6566], ["Ga", "4a", 0, 0.4404, 0.2476], ["S", "4a", 0, 0.0502, 0.6421], ["S", "4a", 0, 0.2919, 0.0191], ["S", "4a", 0, 0.3131, 0.3046], ["S", "4a", 0, 0.3509, 0.678], ["S", "4a", 0, 0.4989, 0.9062]], "relaxed_in": "r²SCAN", "starting_structure": "a calculated one from the Alexandria database"}, "values": {"host_band_gap_eV": 3.56, "stable_charges": [2, 0, -1, -2], "transition_levels": [{"charges": "+2/0", "above_valence_band_eV": 0.76, "below_conduction_band_eV": 2.8}, {"charges": "0/-1", "above_valence_band_eV": 3.06, "below_conduction_band_eV": 0.5}, {"charges": "-1/-2", "above_valence_band_eV": 3.24, "below_conduction_band_eV": 0.32}]}, "ground_state": {"method": "r²SCAN", "program": "our DFT code", "energy_above_hull_meV_per_atom": 13, "magnetic_order": "none"}, "notes_on_the_results": {"notes": ["VASP then ran DD-RSH-CAM on five of the defect's structures and on the perfect cell, with the atoms held. Those are the states that were stable in r²SCAN or might become so, and the hybrid hasn't tested any other charge. The valence-band top is the perfect cell's highest level, moved by r²SCAN's step from its k-point to the true top, and the gap of 3.6 eV is DD-RSH-CAM's by our DFT code. DD-RSH-CAM's share of exact exchange falls from 100% at short range to 19% at long range, which is the inverse of the crystal's electronic permittivity, and is half way between at 0.4 Å.", "As the Fermi level rises through the gap, the defect's charge goes from +2 to 0, then −1, then −2. (+2/0) lies 0.76 eV above the valence-band top and 2.80 eV below the conduction-band bottom. It takes more than one electron at once (negative U), and there the charge +1 lies 0.11 eV higher. (0/−1) lies 3.06 eV above the valence-band top and 0.50 eV below the conduction-band bottom. (−1/−2) lies 3.24 eV above the valence-band top and 0.32 eV below the conduction-band bottom.", "Counting from the valence-band top, the study from r²SCAN's energies, in HSE06's gap of 2.9 eV, has (+2/+1) unsettled at 0.20 eV; (+1/0) at 0.46 eV; (0/−1) at 2.56 eV; (−1/−2) at 2.80 eV. That puts (+1/0) 2.47 eV, (0/−1) 0.37 eV and (−1/−2) 0.13 eV below HSE06's conduction-band bottom. That study's energy at a charge of +1 isn't plain r²SCAN's, whose self-interaction tends to spread a carrier. The trapped hole's energy is taken from its orbital, as calculated in the same structure without that carrier.", "At a charge of 0, it has 4 S at 2.28 to 2.43 Å, where Sc had 6 S at 2.47 to 2.79 Å (of which 2 S are now 3.17 to 3.21 Å away), and lies 0.4 Å off the site. At a charge of −1, with one unpaired electron and 49% of the atoms' spin on one Ga, it has 5 S at 2.38 to 2.74 Å, where Sc had 6 S at 2.47 to 2.79 Å (of which 1 S is now 3.13 Å away). At a charge of −2, it has 5 S at 2.55 to 2.83 Å, where Sc had 6 S at 2.47 to 2.79 Å (of which 1 S is now 3.15 Å away). At a charge of +2, it has 4 S at 2.22 to 2.30 Å, where Sc had 6 S at 2.47 to 2.79 Å (of which 2 S are now 3.01 to 3.69 Å away), and lies 0.9 Å off the site, and one S atom has moved 1.3 Å towards the defect's site, and two S have formed a bond of 2.10 Å.", "With self-interaction taken out, the study in r²SCAN traps a hole 0.46 eV from the valence-band top, at a charge of +1. Methods can differ by half an eV or more on such a carrier, even on one structure.", "The charge −1 is stable by only 0.09 eV, which is within this method's error, so it may not be stable at all. In the study in r²SCAN, but for the move of the valence-band top to HSE06's, the last hole at a charge of +2 is bound hardly more deeply, if at all, than one that traps itself in the perfect crystal, which gains 0.15 eV with its self-interaction avoided. So it may belong or pass to the host, and that charge may not be stable."], "on_the_method": {"known_error": "This sort of defect wasn't checked systematically, but donors' levels deeper than 0.1 eV were 0.4 eV from measured ones on average, and anion vacancies' 0.2 eV."}}, "run_times": {"this_property": ["Our DFT code, r²SCAN DFPT permittivity and Born charges with their ground state (18 atoms, 40 k-points, further k-points of its own for the field's response): 45 s on 16 vCPUs (AMD EPYC).", "Our DFT code, RPA@r²SCAN dielectric matrix at one q-point with its ground state (18 atoms, 3 k-points, 1,722 empty bands, 150 eV screening cutoff): 2.5 min on 16 vCPUs (Intel Xeon).", "Our DFT code, DD-RSH-CAM single point (18 atoms, 24 k-points): 78 s on 16 vCPUs (AMD EPYC).", "Our DFT code, r²SCAN single point (18 atoms, 24 k-points): 8 s on 4 vCPUs (AMD EPYC).", "Our DFT code, HSE06 single point (18 atoms, 24 k-points): 2.7 min on 16 vCPUs (Intel Xeon).", "Our DFT code, r²SCAN single point with band energies (18 atoms, 81 k-points, bands at 4 k-points): 87 s on 4 vCPUs (Intel Xeon).", "Our DFT code, r²SCAN DFPT Γ-point phonons, permittivity and Born charges with their ground state (18 atoms, 40 k-points, further k-points of its own for the field's response): 88 s on 16 vCPUs (AMD EPYC).", "pydefect, finite-size charge corrections, 35 runs: 2 to 4 s each on 4 vCPUs, summing to 94 s.", "Its runs, timed or not, include those on the perfect crystal, and the semilocal search for the defect's structures."]}}